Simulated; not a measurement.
{"formula": "SrAu2In5", "space_group": "Immm", "property": "optical response and colour of a metal", "method": {"name": "r²SCAN", "program": "dft", "known_error": "In our tests on 21 metals, its reflectance near 633 nm missed the measured one by 4 percentage points in the median, but by 19 to 28 in copper, TiN and AuAl₂, and in an earlier test by 38 in VN."}, "notes": ["The spectrum is that of independent particles, without local fields or spin–orbit coupling. The free electrons' damping isn't calculated, but taken as 0.1 eV. The transitions between bands are smeared by 0.1 eV, and their lifetimes, which would smooth peaks and dips, are left out.", "A reflectance is a flat surface's at normal incidence, and the colour is that of its mirror reflection in daylight. They and ε are means over polarisations. The film is free-standing and has that mean ε, and the sunlight is AM1.5G. The sphere is far smaller than the wavelength, and a value for a range is a mean over photon energy.", "r²SCAN puts the filled d bands of Au too high, so any transitions from them begin too low, in a true metal by some tenths of an eV.", "The lowest plasmon is taken as the first energy at which ε₁ rises through zero with an ε₂ under 2, or under 5 if that zero is sharp. The strongest peak of energy loss can lie far higher. Over 8 eV ε₁ often grazes zero, so the plasmon can be many eV wide, and another zero could have counted. Its energy hasn't been tested against measurement."], "values": {"unscreened_plasma_energy_of_free_electrons_eV": 4.88, "least_unscreened_plasma_energy_over_polarisations_eV": 4.46, "polarisation_of_plasmon_and_onset": "along a", "lowest_plasmon_eV": 11.01, "interband_onset_eV": null, "reflectance_percent": {"450 nm": 70, "550 nm": 71, "633 nm": 72, "650 nm": 72}, "permittivity_at_633_nm": {"ε1": -18, "ε2": 29}, "interband_ε2": {"0.5 eV": 55, "0.75 eV": 61, "1 eV": 52, "1.25 eV": 44, "1.5 eV": 44, "2 eV": 27, "3 eV": 12, "5 eV": 2.7}, "plasmonic_quality_−ε1/ε2_at_633_nm": 0.61, "colour_CIELAB": {"L*": 87, "a*": 1, "b*": 1, "C*": 1}, "sunlight_absorbed_by_an_opaque_piece_percent": 29, "daylight_through_a_10_nm_film_percent": 16, "width_of_hyperbolic_range_eV": 0.0, "absorption_of_a_small_sphere_in_water_um2_per_um3": {"400 to 700 nm": 11, "700 to 1350 nm": 3.1}, "mean_interband_ε2_from_800_to_2500_nm": 52}, "structure": {"cell": {"a": 4.44, "b": 8.246, "c": 10.826}, "sites": [["Sr", "2a", 0, 0, 0], ["Au", "4j", 0.5, 0, 0.2393], ["In", "2d", 0.5, 0, 0.5], ["In", "8l", 0, 0.1908, 0.3529]], "relaxed_in": "r²SCAN", "starting_structure": "a calculated one from the Alexandria database"}, "ground_state": {"method": "r²SCAN", "program": "dft", "energy_above_hull_meV_per_atom": 42, "magnetic_order": "none"}, "notes_on_the_results": {"notes": ["The free electrons' plasma energy is 4.88 eV (5.6 along a, 4.5 along b and 4.5 along c). The plasmon is given for light polarised along a, where the crystal conducts best. That polarisation's ε₁ first rises through zero at 1.14 eV, but with an ε₂ of 30 that is too damped to count as a plasmon. The lowest zero that is sharp, or has little loss, is the plasmon at 11.01 eV.", "For light polarised along a, the ε₂ of the transitions between bands is already over 1 at 0.3 eV, the lowest energy that is looked at, so no onset is given. A clear window, in which it stays under 1 just above the plasmon, is looked for only where the plasmon lies under 5 eV.", "At 633 nm, depending on the polarisation, it reflects 73% along a, 70% along b and 73% along c, a contrast of 4 points by the unrounded values.", "The absorption of a small sphere of it in water has no strong, clear peak between 0.5 and 5 eV, but rises to 187 μm² per μm³ by 5 eV. The sphere's plasmon needs ε₁ near −3.5 and a small ε₂.", "From 1.14 eV to 1.50 eV, ε₁ is negative for one polarisation and positive for another, and that is the widest of several such stretches. But to count as hyperbolic it has to be larger in size than ε₂ in both, and no such range is 0.05 eV wide. Within that stretch it comes nearest at 1.28 eV, where ε is 9.1 + 36i along a, −2.0 + 48i along b and −18 + 55i along c.", "The remaining notes are on the crystal's structure and ground state.", "The crystal's relaxation began in space group C2/m with 8 atoms in the primitive cell, and ended within 0.03 Å of the higher symmetry of space group Immm."]}, "run_times": {"this_property": ["r²SCAN single point with independent-particle optics (8 atoms, 288 k-points, 144-point k-mesh for the optics, 119 bands, k·p interpolation between the k-points): 2.3 min on 4 vCPUs (AMD EPYC)."]}}